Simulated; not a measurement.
{"formula": "La4PdN2", "space_group": "Cmcm", "property": "Bader charges", "method": {"name": "r²SCAN, with Bader's analysis of the density", "program": "our DFT code", "known_error": "In our tests on over 100 crystals, our DFT code's and VASP's mean charges of an element differed by 0.01 e in the median, and by about 0.3 e at most, in perchlorates, where our DFT code's match a calculation with all the electrons."}, "notes": ["Sites are numbered by element in the order of the structure's list, and are given only where an element's atoms differ by 0.05 e or more.", "A Bader charge is not an oxidation state: in a salt it's usually smaller, and in an alloy it also counts how the atoms share the space.", "Our own script averages the atoms' charges, and gives any maximum of the density on a bond between two like atoms of a non-metal or metalloid to those atoms.", "Electrons between the atoms, as in an electride, count as an atom's unless the density has a maximum there."], "caution": "The crystal's structure or ground state is in some doubt; see the notes after the results.", "structure": {"cell": {"a": 3.802, "b": 12.605, "c": 13.392}, "sites": [["La", "4a", 0, 0, 0], ["La", "4c", 0, 0.4313, 0.25], ["La", "8f", 0, 0.2695, 0.6077], ["Pd", "4c", 0, 0.1067, 0.25], ["N", "8f", 0, 0.3642, 0.0572]], "relaxed_in": "r²SCAN", "starting_structure": "a calculated one from the Alexandria database"}, "values": {"mean_charges_e": {"La": 1.35, "Pd": -1.75, "N": -1.81}, "charges_of_unlike_sites_e": {"La1": 1.49, "La2": 1.06, "La3": 1.42}, "mean_basin_volumes_Å3": {"La": 23.8, "Pd": 31.6, "N": 16.8}}, "ground_state": {"method": "r²SCAN", "program": "our DFT code", "energy_above_hull_meV_per_atom": 84, "magnetic_order": "ferromagnetic", "kind_of_order_is_decided_in_this_method": false}, "notes_on_the_results": {"notes": ["The remaining notes are on the crystal's structure and ground state.", "The magnetic order is undecided, since a rougher run with opposed spins, which are slight within the atomic spheres, ended near or below parallel spins and wasn't followed up. DFT often gives a metal weak moments that the real one lacks, so this one's may not be real."]}, "run_times": {"this_property": ["Our DFT code, r²SCAN single point with Bader charges, 2 runs (14 atoms, 324 k-points, spin-polarised): 58 to 62 s each on 16 vCPUs (AMD EPYC)."]}}